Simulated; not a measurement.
{"formula": "Ge3N4", "space_group": "Fd-3m", "property": "point defect", "of": {"defect": "Ga on Ge's site", "site": ["Ge", "8a", 0.125, 0.125, 0.125]}, "method": {"name": "HSE06 supercell at one k-point, with the atoms held where r²SCAN left them after a search in PBEsol, and corrected for its size", "program": "VASP 6.6.1, with our DFT code for the band gap and the permittivities, and pydefect 0.10.1 for the correction", "known_error": "Only two deep acceptors' levels were checked, which were 0.06 and 0.13 eV deeper than measured."}, "notes": ["This Ga has no valence electron left to give once the defect's charge is −1, so at +1 the further holes are on the host's atoms, some of which may have formed a new bond. Only the nearest neighbours are listed, so longer bonds may be left out.", "The remaining notes are on the crystal's structure and ground state.", "The gap in r²SCAN is typically 20 to 30% too narrow, by our tests."], "caution": "Some of these results are doubtful; see the notes after them.", "values": {"host_band_gap_eV": 3.44, "stable_charges": null, "transition_levels": [{"charges": "+1/-1", "above_valence_band_eV": null, "below_conduction_band_eV": null}]}, "structure": {"origin_choice": 2, "cell": {"a": 8.215}, "sites": [["Ge", "8a", 0.125, 0.125, 0.125], ["Ge", "16d", 0.5, 0.5, 0.5], ["N", "32e", 0.2581, 0.2581, 0.2581]], "relaxed_in": "r²SCAN", "starting_structure": "a calculated one from the Materials Project"}, "ground_state": {"method": "r²SCAN", "program": "our DFT code", "energy_above_hull_meV_per_atom": 108, "magnetic_order": "none"}, "notes_on_the_results": {"notes": ["Charges from +1 to −1 were calculated, in a supercell of 84 atoms whose images lie 10.1 Å apart. There, at one mean-value k-point, away from Γ, VASP relaxed eight defect structures with PBEsol, and then, with r²SCAN, the best at each charge that the defect held. A relaxation stops, often at its first step in the second functional, once it is predicted to gain under 4 meV more in the first or 8 meV in the second, and that gain is counted. One that runs out of steps may have up to 50 meV left. The size correction (after Kumagai and Oba) uses a static permittivity of 14.8. Of two sites it is on the one that is lowest at a charge of −1, by 0.40 eV in PBEsol. Its other charges were started only there, and on another site its levels may differ.", "VASP then ran HSE06 on two of the defect's structures and on the perfect cell, with the atoms held. Those are the states that were stable in r²SCAN or might become so, and the hybrid hasn't tested any other charge. The valence-band top is the perfect cell's highest level, moved by r²SCAN's step from its k-point to the true top, and the gap of 3.4 eV is HSE06's by our DFT code.", "The study in r²SCAN has these doubts. At a charge of +1, but for the move of the valence-band top to HSE06's, holes are bound hardly more deeply than in the perfect crystal, if at all, and may lie on the host. So that charge isn't counted. Whether a charge more positive than −1 is stable isn't known, since that turns on an energy that this method can't give. The hybrid ran only on its structures, so a level beside a charge of +1 isn't settled here either.", "As the Fermi level rises through the gap, the defect's charge seems to go from +1 to −1. (+1/−1) isn't settled, and came out 0.23 eV above the valence-band top and 3.21 eV below the conduction-band bottom. It takes more than one electron at once (negative U), and there the charge 0 lies 0.17 eV higher by a hydrogen-like estimate.", "Counting from the valence-band top, the study from r²SCAN's energies, in the same gap, has (+1/−1) at 0.17 eV. Not all of that study's levels are settled.", "At a charge of −1, it has 4 N at 1.95 Å, where Ge had 4 N at 1.89 Å. At a charge of +1, it has 4 N at 1.91 to 1.96 Å, where Ge had 4 N at 1.89 Å, and 2 N atoms have moved 0.7 Å off their sites.", "HSE06 often makes so wide a gap too narrow, by a few tenths of an eV or, in the widest, by over 2 eV, so levels may lie further from one edge or both than is given, and one just inside the true gap may be missed.", "The remaining notes are on the crystal's structure and ground state.", "The crystal lies 108 meV per atom above another structure of this formula, one from the Materials Project in space group P31c."]}, "run_times": {"this_property": ["Our DFT code, r²SCAN single point (14 atoms, 4×4×4 k-mesh): 5 s on 4 vCPUs (AMD EPYC).", "Our DFT code, HSE06 single point with band energies (14 atoms, 4×4×4 k-mesh, bands at 1 k-point): 16 s on 16 vCPUs (AMD EPYC).", "Our DFT code, r²SCAN single point with band energies (14 atoms, 5×5×5 k-mesh, bands at 4 k-points): 6 s on 4 vCPUs (AMD EPYC).", "Our DFT code, r²SCAN DFPT Γ-point phonons, permittivity and Born charges with their ground state (14 atoms, 5×5×5 k-mesh, further k-points of its own for the field's response): 42 s on 4 vCPUs (AMD EPYC 9R45).", "pydefect, finite-size charge corrections, 10 runs: 2 to 4 s each on 4 vCPUs (AMD EPYC), summing to 28 s.", "Its runs, timed or not, include those on the perfect crystal, and the semilocal search for the defect's structures."]}}